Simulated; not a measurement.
{"material": "amorphous Ge₂₅S₄₈Te₂₇", "nominal_atomic_percent": {"Ge": 25.0, "S": 48.0, "Te": 27.0}, "how_its_cells_were_made": "A learned potential (a NEP) cooled 6 melts of about 100 atoms (starting temperature 1200 K) at 0.7 K/ps, under 0.3 GPa, and another, PET-MAD, annealed them. VASP, in r²SCAN+rVV10 without spin, then relaxed each glass's atoms and volume at 0 K. The melts were cooled under a load, which was chosen to bring six trial glasses near their measured densities. So fast a quench leaves more disorder than a real glass has, and the composition may really crystallise or unmix.", "cell": "Number 2 of 6. One cell's values scatter about the glass's.", "atoms_in_the_cell": {"Ge": 25, "S": 48, "Te": 27}, "structure": {"method": "A learned potential's quench, last relaxed in r²SCAN+rVV10 by our DFT code.", "cubic_cell_side_angstrom": 14.443, "positions_angstrom": {"Ge": [[11.46, 7.7, 12.22], [13.48, 10.47, 12.06], [5.79, 8.24, 10.99], [11.77, 10.65, 2.09], [0.92, 1.38, 0.49], [14.15, 13.26, 4.89], [12.48, 13.3, 10.44], [3.81, 14.03, 14.06], [3.33, 13.15, 5.3], [6.86, 0.28, 0.62], [8.33, 14.4, 8.59], [5.24, 12.2, 2.26], [0.4, 4.44, 13.08], [0.86, 13.32, 12.25], [8.56, 11.93, 1.52], [9.71, 2.21, 14.28], [11.15, 12.4, 3.7], [12.04, 4.72, 13.98], [0.95, 11.49, 2.26], [5.2, 13.55, 7.59], [11.4, 13.21, 7.15], [12.5, 8.41, 9.05], [6.65, 5.17, 2.7], [9.03, 8.4, 9.94], [10.03, 0.82, 11.68]], "S": [[6.33, 8.41, 13.14], [3.81, 11.49, 3.85], [10.63, 0.26, 13.76], [6.89, 10.73, 2.44], [6.14, 7.35, 2.99], [14.07, 0.11, 13.61], [12.17, 6.63, 10.39], [13.91, 5.74, 0.21], [12.59, 14.11, 3.53], [10.97, 3.54, 1.09], [10.79, 11.6, 5.76], [9.32, 13.44, 2.96], [11.87, 0.99, 10.45], [7.28, 5.53, 0.56], [7.15, 9.55, 9.77], [13.92, 9.89, 9.94], [11.29, 12.08, 9.03], [4.93, 3.76, 2.83], [5.48, 0.92, 13.45], [2.67, 0.32, 1.35], [0.23, 13.44, 10.11], [7.74, 12.92, 14.15], [10.03, 0.56, 7.25], [14.4, 11.13, 4.46], [8.4, 4.53, 3.92], [9.19, 2.84, 12.19], [8.58, 13.83, 10.77], [1.06, 11.14, 12.76], [3.44, 12.17, 7.34], [10.46, 6.21, 13.51], [4.33, 11.94, 0.2], [12.04, 12.17, 12.31], [8.04, 2.03, 1.29], [13.03, 8.76, 13.39], [7.23, 12.62, 7.75], [5.87, 14.3, 2.58], [4.96, 0.19, 5.65], [10.06, 10.6, 0.62], [1.6, 0.01, 4.75], [13.42, 11.52, 0.97], [12.95, 3.51, 12.34], [4.99, 0.42, 9.39], [13.51, 13.89, 6.96], [2.95, 14.0, 12.01], [10.44, 9.03, 8.32], [9.89, 9.2, 11.84], [14.19, 2.16, 2.09], [1.99, 3.07, 13.86]], "Te": [[1.52, 9.47, 6.97], [13.07, 4.89, 3.98], [7.44, 7.06, 6.66], [9.42, 7.63, 2.64], [3.55, 7.96, 8.05], [3.35, 6.12, 0.28], [1.85, 5.57, 11.22], [12.8, 2.64, 5.49], [5.37, 8.12, 5.19], [13.72, 7.85, 6.8], [9.65, 8.07, 5.37], [2.96, 3.03, 7.99], [13.24, 3.81, 7.94], [6.64, 1.98, 8.5], [5.93, 5.86, 9.91], [5.42, 4.56, 13.85], [3.37, 9.07, 10.67], [1.17, 5.1, 7.52], [8.69, 5.82, 9.95], [4.1, 8.72, 14.15], [7.42, 2.87, 5.47], [1.81, 7.15, 3.88], [12.12, 8.14, 2.69], [1.2, 4.45, 3.05], [4.89, 3.98, 5.26], [2.66, 2.96, 10.76], [1.32, 8.72, 1.67]]}}, "density": {"method": "The volume that VASP's r²SCAN+rVV10 gave after the learned potential's quench.", "known_error": "It was about 4% under the measured density in 32 chalcogenide glasses and films.", "g_per_cm3": 3.75}, "thermal_conductivity": {"method": "Calculated by the harmonic theory of Allen and Feldman, in r²SCAN+rVV10 without spin, by our plane-wave PAW DFT code. That relaxed the cell's atoms again at its volume, to 0.003 eV/Å, and found its force constants by perturbation theory, at 300 eV and Γ. They were interpolated to 4×4×4 wavevectors. The long-ranged forces of the Born charges are left out in this cell, where the filled and empty levels at that k-point, which may be a defect's, lie within 0.5 eV, and the levels there are smeared by 0.05 eV. A mode's diffusivity sums its couplings to the others by the heat flux, and we gave that sum's delta function a Gaussian's standard deviation of 0.51 meV, which is four spacings of the lower half of the modes. The modes have Bose–Einstein statistics, and the structure is frozen at every temperature. Anharmonicity, the long free paths of sound waves, any electrons' heat and a film's interfaces are left out.", "known_error": "It usually reads low, and it failed its check on changes. For about 35 chalcogenide glasses and films at room temperature, it gave a median of about 0.75 of the measured value, and 0.6 to 1.15 for eight in ten. Most bulk selenides read about 0.7, as did Ge₂Sb₂Te₅, the best-measured film, while one laboratory's films and two Te-rich glasses mostly read high. It followed the changes among bulk Ge–Ga–Se glasses, but among like tellurides it did worse than assuming none. Other temperatures are unchecked, and many such glasses soften or crystallise below 600 K.", "at_300_k_w_per_m_k": 0.167, "along_x_y_and_z_at_300_k_w_per_m_k": [0.212, 0.129, 0.159], "by_temperature_w_per_m_k": {"100 K": 0.137, "150 K": 0.152, "200 K": 0.159, "250 K": 0.164, "300 K": 0.167, "400 K": 0.17, "500 K": 0.171, "600 K": 0.172}}, "run_times": ["r²SCAN+rVV10 relaxation, perturbation theory and Allen–Feldman sums in our DFT code (100 atoms): 682 s on 16 vCPUs (AMD EPYC)."]}